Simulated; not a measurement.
{"material": "amorphous SiO₂/largely crystalline HfO₂ with an oxide layer of 75% Ga and 25% Sm", "family": "dipole layers between amorphous silica and largely crystalline hafnia", "design": {"dopant": "Ga", "codopant": "Sm", "share": 25}, "added_cations_1e14_per_cm2": {"Ga": 5.44, "Sm": 1.81}, "method": "Learned potentials made this structure. NEP89 quenched the two films, and PET-MAD relaxed them, and then, with every mass set to 25 u, melted the middle of the stack at 5000 K, held it at 3200 K for 4.5 ps, cooled it to 1400 K in 9 ps and then to 100 K, and relaxed it. r²SCAN in our DFT code at 500 eV (PAW, Γ point, dipole correction) then relaxed it for up to 12 steps, towards 0.12 eV/Å. Atoms tagged 0 stayed where the potentials put them, and those tagged 2 moved as one body. The undoped stacks' and crystalline oxides' values were calculated beforehand in our DFT code, with the same PAW files. A threshold shift is the vacuum step of a blank, which is the same stack with a layer of HfO₂, less this stack's. The learned potential is poor for open 4f shells, so it melted Y in place of Sm, and only the DFT relaxation tells the two apart. There Sm is trivalent, with its 4f electrons held in the core, so their levels are left out of the gap.", "check_against_measurements": "This method missed its check: for six elements, differences between mean shifts were 0.32 V off, where 0.25 was allowed and predicting no change gives 0.44. That supports a large change's direction, and not its size. The other quantities are unchecked. No measured shift was compared for Ga. No measured shift was compared for Sm.", "limits": "There is no silicon channel, gate metal or fixed charge, and the layer was put at the interface by hand. The potentials have no explicit long-range electrostatics. PET-MAD's energies favour large dipoles more than r²SCAN's do, so it probably exaggerates differences between layers. The slab's free faces can set its gap. The melt's height is fixed by an assumed volume for each oxide, which the added thickness mostly repeats.", "note": "This is one small glass. Its step scatters from glass to glass by 0.6 to 1.2 V, depending on the layer, so only the mean of many is a prediction. A state's shares are as our DFT code divides it among the atoms, and another division would give other shares.", "caution": "Some of these results are doubtful; see the notes after them.", "zero_of_the_shifts": "The blank only adds HfO₂ to HfO₂, which should shift nothing, yet its vacuum step lies 0.26 ± 0.05 V from that of the stack with no layer, for an unknown cause. So the zero of these shifts is unsure by about that much, and those from the blank were mostly more negative than the measured ones. This layer's mean shift is negative from the blank and positive from the stack with no layer, so the calculation doesn't show which way it moves a threshold.", "threshold_shift_of_all_cells_V": {"mean": -0.118, "standard_error": 0.086, "cells": 127, "mean_from_the_stack_with_no_layer": 0.145}, "r2SCAN": {"vacuum_step_hafnia_less_silica_eV": -2.364, "slab_gap_eV": 3.402, "highest_filled_state_shares": {"O": 0.95, "Si": 0.04, "Hf": 0.0, "Ga": 0.0, "Sm": 0.01}, "lowest_empty_state_shares": {"O": 0.54, "Si": 0.04, "Hf": 0.1, "Ga": 0.31, "Sm": 0.01}, "threshold_shift_V": 0.864, "largest_force_left_eV_per_angstrom": 0.1, "dopants": {"Ga": {"effective_coordination_number": 4.01, "oxygen_bond_angstrom": 1.874, "share_of_its_oxygens_on_Si": 0.35, "share_of_its_oxygens_on_Hf": 0.65}, "Sm": {"effective_coordination_number": 4.21, "oxygen_bond_angstrom": 2.272, "share_of_its_oxygens_on_Si": 0.5, "share_of_its_oxygens_on_Hf": 0.5}}, "Si_O_Si_bridges": 41, "oxygens_on_one_Si": 14, "O_O_bonds": 0}, "structure_from_the_learned_potentials": {"cell_angstrom": [10.5, 10.5, 29.0], "elements": "O Si O O O O Si O O O Si O O O Si O O Si O Si O Si O O O Si O Si Si O Si Si O O O O Si O O O O O Si O O O O O Si Si Si Si O O O O O O O O Si O O Si Si Si O O Si O Si O O Hf O Hf Hf Hf Hf O Hf O Hf Hf O O Hf O Hf O Hf O Hf O O Hf O O O Hf O Hf O O O O O O O O O O Hf O O O O O O O O O O O Hf Hf Hf O Hf O O Hf O O O O Hf O Hf O Hf O O O Ga O Ga O O Ga O O Ga Sm O O O Ga Sm Ga O O O O", "tags": "01010000100110100100010101110100001000111101111011010101101111101001001111221122122112121211222211111221222112212122211112221221111212111222212111111111111111111111", "positions_angstrom": [[2.121, 7.28, 5.221], [5.528, 9.782, 9.367], [10.264, 1.556, 7.956], [6.498, 4.961, 13.853], [2.691, 8.242, 7.71], [8.355, 8.876, 6.776], [4.831, 10.38, 6.105], [0.05, 10.174, 5.995], [4.531, 3.206, 15.504], [6.27, 8.581, 8.343], [0.687, 0.964, 6.732], [1.207, 9.006, 11.854], [1.613, 2.612, 9.697], [10.127, 7.461, 5.592], [0.596, 0.027, 11.981], [0.096, 8.623, 8.008], [5.405, 4.219, 6.371], [1.541, 7.483, 11.439], [1.073, 3.748, 7.561], [0.381, 2.865, 8.715], [3.674, 9.359, 5.526], [8.462, 3.552, 10.605], [3.021, 3.514, 5.698], [7.519, 10.219, 12.403], [0.8, 4.905, 5.237], [3.764, 1.747, 15.559], [4.1, 0.907, 16.852], [8.221, 1.448, 15.391], [0.868, 6.426, 5.805], [3.557, 3.338, 11.284], [1.425, 3.586, 5.986], [3.498, 0.993, 8.327], [4.831, 1.484, 5.631], [4.603, 10.494, 7.697], [6.935, 0.016, 9.956], [6.742, 6.724, 6.614], [9.913, 8.779, 6.546], [4.023, 2.496, 7.929], [4.153, 0.48, 9.765], [9.131, 4.602, 11.663], [9.716, 10.476, 11.033], [7.835, 8.013, 13.935], [6.857, 8.356, 6.858], [1.371, 7.275, 9.852], [0.634, 6.347, 12.132], [9.591, 3.53, 9.415], [4.854, 8.628, 10.295], [1.055, 6.288, 7.424], [0.02, 4.868, 12.44], [4.509, 8.004, 11.711], [1.317, 7.613, 8.313], [7.47, 9.625, 13.875], [0.813, 2.128, 5.582], [0.241, 0.37, 13.509], [2.126, 0.716, 7.475], [1.76, 1.128, 11.645], [1.067, 3.664, 12.12], [6.137, 9.443, 5.862], [7.014, 4.087, 10.28], [8.54, 10.351, 14.898], [4.507, 9.788, 14.259], [3.833, 8.809, 15.308], [3.123, 7.152, 11.707], [5.452, 5.758, 6.984], [8.114, 0.434, 11.061], [3.242, 7.932, 6.193], [4.287, 6.706, 6.377], [3.901, 0.795, 14.257], [4.372, 2.923, 6.386], [5.309, 5.519, 8.591], [2.098, 2.695, 11.258], [4.414, 9.191, 12.773], [4.64, 1.883, 19.456], [7.976, 0.318, 18.567], [2.603, 3.206, 21.758], [4.353, 4.621, 22.244], [2.645, 7.599, 16.23], [9.415, 3.16, 19.638], [4.352, 9.868, 22.257], [6.107, 5.733, 21.964], [6.153, 8.28, 19.578], [9.602, 3.203, 21.762], [0.852, 4.618, 22.244], [2.644, 8.076, 19.71], [0.925, 4.83, 16.43], [2.602, 0.481, 21.961], [9.76, 8.052, 19.618], [4.352, 8.494, 23.729], [0.892, 0.024, 18.212], [7.849, 3.245, 23.716], [6.074, 3.234, 19.694], [7.786, 4.449, 20.065], [9.604, 1.952, 23.346], [2.602, 8.454, 21.774], [4.349, 3.249, 23.715], [0.854, 9.866, 22.257], [5.802, 4.49, 18.146], [9.433, 9.445, 18.047], [9.521, 4.566, 18.153], [0.98, 5.482, 18.42], [3.418, 5.866, 15.652], [7.855, 4.618, 22.247], [0.852, 6.052, 23.774], [7.916, 9.5, 20.186], [4.353, 0.81, 23.774], [6.1, 3.208, 21.76], [6.1, 8.456, 21.774], [0.877, 3.986, 19.974], [7.645, 1.947, 19.69], [0.853, 0.808, 23.776], [0.856, 3.247, 23.714], [7.596, 4.078, 16.386], [2.603, 7.199, 23.353], [4.303, 4.39, 20.16], [7.858, 6.052, 23.777], [9.602, 0.475, 21.966], [6.105, 0.481, 21.963], [0.926, 6.814, 20.092], [0.094, 7.237, 17.841], [7.704, 1.26, 16.884], [0.842, 9.474, 20.049], [9.604, 5.731, 21.959], [9.601, 8.452, 21.772], [4.353, 6.054, 23.773], [7.52, 5.666, 17.877], [7.851, 9.866, 22.259], [6.103, 1.956, 23.344], [1.04, 7.74, 15.221], [2.813, 2.948, 19.637], [5.912, 6.976, 17.937], [2.205, 2.401, 15.451], [2.604, 1.957, 23.343], [4.208, 9.607, 20.053], [2.602, 5.733, 21.959], [6.105, 9.923, 18.369], [9.963, 1.454, 18.765], [9.535, 4.55, 15.797], [7.853, 0.807, 23.779], [9.604, 7.199, 23.353], [0.853, 8.494, 23.729], [6.105, 7.202, 23.355], [4.459, 7.107, 20.012], [7.848, 8.493, 23.73], [7.999, 7.081, 19.34], [6.32, 3.653, 15.088], [8.254, 2.033, 11.18], [0.699, 1.282, 14.987], [10.064, 4.885, 13.984], [2.803, 6.562, 18.182], [4.492, 5.774, 18.658], [2.517, 9.117, 17.95], [2.754, 4.047, 17.992], [6.776, 6.616, 13.444], [9.739, 8.337, 15.975], [6.076, 9.846, 14.618], [0.656, 10.486, 16.261], [2.272, 1.224, 18.912], [2.735, 4.258, 16.075], [5.09, 4.769, 10.521], [4.299, 0.256, 18.537], [9.65, 2.327, 15.392], [8.615, 6.376, 16.278], [7.126, 2.125, 14.447], [5.645, 6.855, 12.026]]}, "structure_after_r2SCAN": {"cell_angstrom": [10.5, 10.5, 29.0], "elements": "O Si O O O O Si O O O Si O O O Si O O Si O Si O Si O O O Si O Si Si O Si Si O O O O Si O O O O O Si O O O O O Si Si Si Si O O O O O O O O Si O O Si Si Si O O Si O Si O O Hf O Hf Hf Hf Hf O Hf O Hf Hf O O Hf O Hf O Hf O Hf O O Hf O O O Hf O Hf O O O O O O O O O O Hf O O O O O O O O O O O Hf Hf Hf O Hf O O Hf O O O O Hf O Hf O Hf O O O Ga O Ga O O Ga O O Ga Sm O O O Ga Sm Ga O O O O", "tags": "01010000100110100100010101110100001000111101111011010101101111101001001111221122122112121211222211111221222112212122211112221221111212111222212111111111111111111111", "positions_angstrom": [[2.121, 7.28, 5.221], [5.517, 9.726, 9.406], [10.264, 1.556, 7.956], [6.355, 4.727, 14.017], [2.691, 8.242, 7.71], [8.355, 8.876, 6.776], [4.831, 10.38, 6.105], [0.05, 10.174, 5.995], [4.451, 2.81, 15.684], [6.27, 8.581, 8.343], [0.687, 0.964, 6.732], [1.186, 8.783, 11.943], [1.592, 2.549, 9.713], [10.127, 7.461, 5.592], [0.556, -0.198, 12.038], [0.096, 8.623, 8.008], [5.405, 4.219, 6.371], [1.522, 7.289, 11.432], [1.073, 3.748, 7.561], [0.381, 2.865, 8.715], [3.674, 9.359, 5.526], [8.461, 3.404, 10.653], [3.021, 3.514, 5.698], [7.448, 10.043, 12.446], [0.8, 4.905, 5.237], [3.672, 1.364, 15.736], [3.955, 0.515, 17.04], [8.124, 1.118, 15.48], [0.868, 6.426, 5.805], [3.479, 3.121, 11.376], [1.425, 3.586, 5.986], [3.498, 0.993, 8.327], [4.831, 1.484, 5.631], [4.603, 10.494, 7.697], [6.913, -0.045, 10.007], [6.742, 6.724, 6.614], [9.913, 8.779, 6.546], [4.023, 2.496, 7.929], [4.131, 0.423, 9.765], [9.064, 4.446, 11.767], [9.66, 10.229, 11.134], [7.8, 7.74, 13.912], [6.857, 8.356, 6.858], [1.307, 7.212, 9.844], [0.653, 6.116, 12.134], [9.6, 3.492, 9.474], [4.898, 8.572, 10.384], [1.055, 6.288, 7.424], [-0.019, 4.672, 12.515], [4.493, 7.812, 11.714], [1.317, 7.613, 8.313], [7.42, 9.355, 13.877], [0.813, 2.128, 5.582], [0.26, 0.117, 13.589], [2.126, 0.716, 7.475], [1.65, 0.931, 11.612], [0.976, 3.434, 12.194], [6.137, 9.443, 5.862], [6.993, 3.875, 10.316], [8.486, 10.07, 14.908], [4.451, 9.422, 14.378], [3.851, 8.404, 15.44], [3.12, 6.941, 11.601], [5.452, 5.758, 6.984], [8.092, 0.28, 11.125], [3.242, 7.932, 6.193], [4.287, 6.706, 6.377], [3.804, 0.408, 14.442], [4.372, 2.923, 6.386], [5.309, 5.519, 8.591], [2.016, 2.507, 11.297], [4.292, 8.881, 12.881], [4.511, 1.493, 19.626], [7.862, -0.088, 18.69], [2.449, 2.738, 21.924], [4.2, 4.152, 22.41], [2.652, 7.218, 16.395], [9.264, 2.752, 19.788], [4.199, 9.399, 22.423], [5.954, 5.264, 22.129], [6.01, 7.867, 19.719], [9.448, 2.734, 21.928], [0.699, 4.149, 22.41], [2.482, 7.638, 19.869], [0.77, 4.423, 16.565], [2.449, 0.012, 22.127], [9.598, 7.626, 19.766], [4.198, 8.025, 23.895], [0.761, -0.377, 18.376], [7.695, 2.776, 23.882], [5.939, 2.855, 19.859], [7.652, 4.008, 20.283], [9.45, 1.483, 23.512], [2.448, 7.986, 21.94], [4.196, 2.78, 23.88], [0.7, 9.397, 22.423], [5.679, 4.119, 18.314], [9.327, 9.038, 18.201], [9.349, 4.147, 18.296], [0.796, 5.06, 18.566], [3.341, 5.435, 15.864], [7.701, 4.15, 22.413], [0.699, 5.584, 23.94], [7.78, 9.082, 20.331], [4.2, 0.341, 23.94], [5.946, 2.739, 21.926], [5.947, 7.987, 21.94], [0.723, 3.573, 20.141], [7.483, 1.554, 19.765], [0.7, 0.339, 23.941], [0.702, 2.778, 23.88], [7.466, 3.719, 16.495], [2.45, 6.73, 23.519], [4.147, 3.971, 20.32], [7.705, 5.583, 23.943], [9.449, 0.006, 22.132], [5.951, 0.012, 22.129], [0.778, 6.387, 20.245], [-0.159, 6.762, 18.023], [7.657, 0.82, 16.977], [0.696, 9.037, 20.211], [9.451, 5.262, 22.125], [9.447, 7.983, 21.938], [4.199, 5.585, 23.939], [7.378, 5.314, 17.93], [7.698, 9.397, 22.425], [5.95, 1.487, 23.51], [1.033, 7.35, 15.44], [2.66, 2.533, 19.796], [5.748, 6.619, 18.047], [2.116, 2.027, 15.62], [2.45, 1.488, 23.509], [4.061, 9.182, 20.203], [2.448, 5.264, 22.124], [5.977, 9.538, 18.532], [9.832, 1.027, 18.969], [9.419, 4.205, 15.845], [7.7, 0.338, 23.945], [9.451, 6.73, 23.519], [0.7, 8.025, 23.895], [5.951, 6.733, 23.521], [4.322, 6.686, 20.164], [7.695, 8.024, 23.896], [7.819, 6.658, 19.489], [6.19, 3.337, 15.183], [8.338, 1.873, 11.233], [0.601, 0.951, 15.13], [10.035, 4.689, 14.077], [2.649, 6.126, 18.347], [4.355, 5.374, 18.8], [2.325, 8.655, 18.09], [2.568, 3.598, 18.149], [6.711, 6.332, 13.478], [9.623, 8.007, 16.038], [6.035, 9.511, 14.661], [0.516, 10.176, 16.421], [2.156, 0.777, 19.123], [2.592, 3.852, 16.241], [5.006, 4.595, 10.509], [4.194, -0.124, 18.726], [9.543, 2.021, 15.481], [8.458, 6.007, 16.343], [7.022, 1.817, 14.561], [5.617, 6.647, 12.048]]}, "notes_on_the_results": {"known_limit": "Where our DFT code holds a lanthanide's 4f shell in the core, it uses pslibrary's PAW files with an added f projector. That projector was set by agreement with VASP, so a repeat in VASP isn't wholly independent. "}, "run_times": ["melt and quench of 2 cells with the learned potential PET-MAD, 64 runs (164 atoms): 2,119 to 5,181 s each on 4 vCPUs (AMD EPYC, Intel Xeon).", "r²SCAN relaxation in our DFT code, 128 runs (164 atoms): 123 to 855 s each on 16 vCPUs (AMD EPYC, Intel Xeon).", "HSE06 single point in our DFT code, 4 runs (164 atoms): 440 to 937 s each on 16 vCPUs (AMD EPYC, Intel Xeon)."]}